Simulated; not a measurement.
{"formula": "Sr0.875Ba0.125Gd2O4", "space_group": "Pnma", "property": "random alloy", "of": {"alloy": "Sr1-xBaxGd2O4", "x": 0.125}, "method": {"name": "r²SCAN on a special quasirandom cell of 112 atoms, at 0 K and without the entropy of mixing; the gap is HSE06's without spin–orbit coupling, from that cell's highest filled level to its lowest empty one", "program": "The DFT code, and icet 4.0 for the arrangement", "known_error": "In our tests on crystals other than halides to which it gave 4 to 6 eV, HSE06 missed 14 measured band gaps by 0.4 eV on average, nearly always too narrow, and 28 edges of absorption by as much, either way."}, "notes": ["The gap is that of one small arrangement, whose outermost levels may lie on a few atoms, so it can differ in a larger cell.", "In our tests two codes' mixing energies differed by up to 1.3 meV per atom, which here would be 0.08 eV in the interaction parameter.", "r²SCAN can choose the wrong magnetic order for an end member, or give one to a crystal that really has none.", "The cell holds only 2 Ba atoms, so it is a rough stand-in for a random alloy."], "structure": {"cell": {"a": 10.186, "b": 3.475, "c": 12.083}, "sites": [[{"Sr": 0.875, "Ba": 0.125}, "4c", 0.2513, 0.25, 0.1486], ["Gd", "4c", 0.4192, 0.25, 0.3886], ["Gd", "4c", 0.4247, 0.25, 0.888], ["O", "4c", 0.0111, 0.25, 0.2838], ["O", "4c", 0.1282, 0.25, 0.519], ["O", "4c", 0.2136, 0.25, 0.8219], ["O", "4c", 0.427, 0.25, 0.5785]], "relaxed_in": "r²SCAN", "starting_structure": "one between the relaxed SrGd2O4 and BaGd2O4, both begun in the structure of SrGd2O4, which is a measured one from the Crystallography Open Database"}, "values": {"band_gap_eV": 5.02, "mixing_energy_meV_per_atom": 2.1, "interaction_parameter_eV_per_shared_site": 0.135, "formation_energy_eV_per_atom": -3.503, "net_spin_moment_μB_per_atom": 0.0, "mean_sizes_of_spin_moments_in_atomic_spheres_μB": {"Gd": 6.84}, "density_g_per_cm3": 7.34, "volume_Å3_per_atom": 15.27, "volume_above_vegards_law_percent": 0.1}, "ground_state": {"method": "r²SCAN", "program": "dft", "energy_above_hull_meV_per_atom": 2}, "notes_on_the_results": {"notes": ["The cell's spins were started in the antiferromagnetic order that was found for SrGd2O4. No other start was tried, so a lower state may exist, and a real alloy's spins may be disordered. The mixing energy is taken from each end member's own lowest state, which for BaGd2O4 is antiferromagnetic.", "The structure is the supercell's average, in SrGd2O4's symmetry, and the atoms lie up to 0.09 Å from its sites. A learned potential took the relaxation's first steps, and DFT finished it.", "The formation energy is relative to fcc Sr (ferromagnetic in r²SCAN, unlike the real metal; the moments lower that metal by about 8 meV per Sr atom), bcc Ba, ferromagnetic hcp Gd and O₂ molecules."]}, "run_times": {"this_property": ["The learned potential PET-OMat, first guess at the structure, which DFT may not use, 2 runs (28 atoms): 11 to 12 s each on 4 vCPUs (AMD EPYC).", "r²SCAN single point, 14 runs (28 atoms, spin-polarised): from 27 s (24 k-points, light settings) to 2.5 min (108 k-points) on 4 vCPUs, summing to 11 min.", "r²SCAN single point, 44 runs (spin-polarised): from 8 s (28 atoms, 24 k-points, light settings) to 61 s (28 atoms, 108 k-points) on 16 vCPUs (AMD EPYC), summing to 11 min.", "r²SCAN relaxation, 2 runs (28 atoms, spin-polarised): 60 s (24 k-points, 5 steps) and 76 s (20 k-points, 6 steps) on 4 vCPUs (Intel Xeon 6975P-C).", "r²SCAN single point with band energies (28 atoms, 108 k-points, bands at 52 k-points, spin-polarised): 5.4 min on 4 vCPUs (Intel Xeon 6975P-C).", "r²SCAN single point with band energies (28 atoms, 108 k-points, bands at 4 k-points, spin-polarised): 36 s on 16 vCPUs (AMD EPYC).", "r²SCAN single point, 12 runs (28 atoms, 24 k-points, spin-polarised): from 31 s (light settings) to 50 s on 4 vCPUs (AMD EPYC), summing to 8.8 min.", "r²SCAN single point, 47 runs (spin-polarised): from 8 s (28 atoms, 24 k-points, light settings) to 5.9 min (112 atoms, 24 k-points) on 16 vCPUs (AMD EPYC), summing to 20 min.", "r²SCAN relaxation, 3 runs (spin-polarised): from 20 s (28 atoms, 12 k-points, 5 steps) to 4.3 min (112 atoms, 8 k-points, 4 steps) on 16 vCPUs (AMD EPYC), summing to 5.0 min.", "r²SCAN single point with band energies, 4 runs (spin-polarised): from 49 s (28 atoms, 108 k-points, bands at 4 k-points) to 19 min (112 atoms, 24 k-points, bands at 55 k-points) on 16 vCPUs (AMD EPYC), summing to 29 min.", "The learned potential PET-OMat, relaxations of the shaken end members, with the choice of their supercell (112 atoms): 45 s on 4 vCPUs (AMD EPYC).", "icet and the learned potential PET-OMat, search for a special quasirandom structure, and its relaxation to start DFT from (112 atoms): 44 s on 4 vCPUs (AMD EPYC).", "HSE06 single point (112 atoms, 4 k-points, spin-polarised): 5.0 min on 32 vCPUs (AMD EPYC).", "Together these used 22 vCPU-hours.", "Its runs, timed or not, include those on its pure end members."]}}